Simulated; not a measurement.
{"formula": "Ti2GeH", "space_group": "I4/mcm", "property": "optical response and colour of a metal", "method": {"name": "r²SCAN", "program": "dft", "known_error": "In our tests on 21 metals, its reflectance near 633 nm missed the measured one by 4 percentage points in the median, but by 19 to 28 in copper, TiN and AuAl₂, and in an earlier test by 38 in VN."}, "notes": ["The spectrum is that of independent particles, without local fields or spin–orbit coupling. The free electrons' damping isn't calculated, but taken as 0.1 eV. The transitions between bands are smeared by 0.1 eV, and their lifetimes, which would smooth peaks and dips, are left out.", "A reflectance is a flat surface's at normal incidence, and the colour is that of its mirror reflection in daylight. They and ε are means over polarisations. The film is free-standing and has that mean ε, and the sunlight is AM1.5G. The sphere is far smaller than the wavelength, and a value for a range is a mean over photon energy.", "The lowest plasmon is taken as the first energy at which ε₁ rises through zero with an ε₂ under 2, or under 5 if that zero is sharp. The strongest peak of energy loss can lie far higher. Over 8 eV ε₁ often grazes zero, so the plasmon can be many eV wide, and another zero could have counted. Its energy hasn't been tested against measurement."], "structure": {"cell": {"a": 6.188, "c": 5.222}, "sites": [["Ti", "8h", 0.1587, 0.6587, 0], ["Ge", "4a", 0, 0, 0.25], ["H", "4b", 0, 0.5, 0.25]], "relaxed_in": "r²SCAN", "starting_structure": "a calculated one, made by putting other elements into a structure from the Materials Project or the Crystallography Open Database and relaxing it with the learned potential PET-OMat"}, "values": {"unscreened_plasma_energy_of_free_electrons_eV": 3.34, "least_unscreened_plasma_energy_over_polarisations_eV": 1.99, "polarisation_of_plasmon_and_onset": "along c", "lowest_plasmon_eV": 18.43, "interband_onset_eV": null, "reflectance_percent": {"450 nm": 50, "550 nm": 52, "633 nm": 50, "650 nm": 51}, "permittivity_at_633_nm": {"ε1": 4.1, "ε2": 20}, "interband_ε2": {"0.5 eV": 26, "0.75 eV": 25, "1 eV": 23, "1.25 eV": 25, "1.5 eV": 24, "2 eV": 19, "3 eV": 13, "5 eV": 10}, "colour_CIELAB": {"L*": 77, "a*": -2, "b*": 1, "C*": 2}, "sunlight_absorbed_by_an_opaque_piece_percent": 47, "daylight_through_a_10_nm_film_percent": 23, "width_of_hyperbolic_range_eV": 0.0, "absorption_of_a_small_sphere_in_water_um2_per_um3": {"400 to 700 nm": 14, "700 to 1350 nm": 5.3}, "mean_interband_ε2_from_800_to_2500_nm": 25}, "ground_state": {"method": "r²SCAN", "program": "dft", "energy_above_hull_meV_per_atom": 0, "magnetic_order": "none"}, "notes_on_the_results": {"notes": ["The free electrons' plasma energy is 3.34 eV (2.0 across c and 5.1 along c). The plasmon is given for light polarised along c, where the crystal conducts best. That polarisation's ε₁ first rises through zero at 1.13 eV, but with an ε₂ of 14 that is too damped to count as a plasmon. The lowest zero that is sharp, or has little loss, is the plasmon at 18.43 eV.", "Up to 8 eV, the mean ε₂ of the transitions between bands has a local peak of 17 at 5.4 eV. For light polarised along c, the ε₂ of the transitions between bands is already over 1 at 0.3 eV, the lowest energy that is looked at, so no onset is given. A clear window, in which it stays under 1 just above the plasmon, is looked for only where the plasmon lies under 5 eV.", "At 633 nm, by axis, ε is 3.8 + 23i across c and 4.8 + 14i along c. Depending on the polarisation, it reflects 53% across c and 43% along c, a contrast of 10 points.", "Between 0.5 and 5 eV, a small sphere of it in water absorbs with its most prominent peak at 3.56 eV, where its cross-section for each volume is 37 μm² per μm³ and ε is −0.14 + 7.5i for the polarisation that absorbs most. The sphere's plasmon needs ε₁ near −3.5 and a small ε₂.", "From 2.32 eV to 3.57 eV, ε₁ is negative for one polarisation and positive for another, and that is the widest of several such stretches. But to count as hyperbolic it has to be larger in size than ε₂ in both, and no such range is 0.05 eV wide. Within that stretch it comes nearest at 2.72 eV, where ε is −3.2 + 15i across c and 4.5 + 15i along c."]}, "run_times": {"this_property": ["r²SCAN single point with independent-particle optics (8 atoms, 9×9×9 k-mesh, 93 bands, k·p interpolation between the k-points): 77 s on 4 vCPUs (Intel Xeon)."]}}